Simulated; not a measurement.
{"formula": "La3Cu2Zn2Si4", "space_group": "Immm", "property": "electric field gradients and quadrupole couplings", "method": {"name": "r²SCAN", "program": "dft", "known_error": "In our tests on 74 crystals, none a known magnet or with a U, 83 quadrupole couplings lay typically 10% from the measured ones, but small ones can be far off, and in four salts with nearly degenerate d orbitals Fe's Mössbauer splittings were mostly 1.6 to 3 times too large."}, "notes": ["The gradients are for atoms at rest. Vzz is the tensor's principal value of largest size. A coupling is the size of eQVzz/h, for the isotope's tabulated quadrupole moment Q (Stone, IAEA, INDC(NDS)-0833, 2021). A site's number counts its element's sites in the structure's order.", "The gradients are those of the magnetic state, whose order, uneven filling of the orbitals or slight distortion can give a site a gradient or an asymmetry that the structure's symmetry forbids. Where it makes a site's atoms differ, the largest is given. An NQR line leaves out the hyperfine field of that order, which would split it."], "caution": "The crystal's structure or ground state is in some doubt; see the notes after the results.", "structure": {"cell": {"a": 4.208, "b": 4.301, "c": 24.225}, "sites": [["La", "2a", 0, 0, 0], ["La", "4j", 0.5, 0, 0.1534], ["Cu", "4i", 0, 0, 0.2503], ["Zn", "4j", 0.5, 0, 0.4013], ["Si", "4i", 0, 0, 0.4508], ["Si", "4j", 0.5, 0, 0.3008]], "relaxed_in": "r²SCAN", "starting_structure": "a calculated one from the Open Quantum Materials Database"}, "values": {"sites": {"La1": {"Vzz_1e21_V_per_m2": -1.36, "asymmetry": 0.54, "isotope": "139La", "quadrupole_coupling_size_MHz": 6.77, "highest_NQR_line_MHz": 1.41}, "La2": {"Vzz_1e21_V_per_m2": 2.1, "asymmetry": 0.74, "isotope": "139La", "quadrupole_coupling_size_MHz": 10.4, "highest_NQR_line_MHz": 2.11}, "Cu": {"Vzz_1e21_V_per_m2": -1.33, "asymmetry": 0.49, "Vzz_axis": "along c", "isotope": "63Cu", "quadrupole_coupling_size_MHz": 7.07, "highest_NQR_line_MHz": 3.68}, "Zn": {"Vzz_1e21_V_per_m2": 4.07, "asymmetry": 0.44, "isotope": "67Zn", "quadrupole_coupling_size_MHz": 12.0, "highest_NQR_line_MHz": 3.48}, "Si1": {"Vzz_1e21_V_per_m2": 2.1, "asymmetry": 0.53}, "Si2": {"Vzz_1e21_V_per_m2": 1.12, "asymmetry": 0.37}}}, "ground_state": {"method": "r²SCAN", "program": "dft", "energy_above_hull_meV_per_atom": 11, "magnetic_order": "ferromagnetic"}, "notes_on_the_results": {"notes": ["By Löwdin's projections, Cu's d orbitals hold 9.68 electrons, and dxy + dx²−y² − (dxz + dyz)/2 − dz² is +0.02, with z along the axis of Vzz. These counts move charge from anions to cations, so they compare only between sites with like neighbours, and to about 0.03 electron. A positive imbalance makes Vzz more positive, but uneven p orbitals, which aren't counted, often outweigh it.", "At La1, La2, Zn, Si1 and Si2, a coarser mesh of k-points may change the gradient by up to a quarter, or by 0.04 × 10²¹ V/m² where it is small.", "The remaining notes are on the crystal's structure and ground state.", "DFT often gives a metal weak moments that the real one lacks, so this one's may not be real."]}, "run_times": {"this_property": ["r²SCAN single point with electric field gradients, 2 runs (11 atoms, spin-polarised): 31 s (400 k-points) and 74 s (880 k-points) on 16 vCPUs (AMD EPYC).", "r²SCAN single point (11 atoms, 400 k-points, spin-polarised): 47 s on 16 vCPUs (AMD EPYC).", "Together these used 41 vCPU-minutes."]}}